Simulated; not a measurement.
{"formula": "NbP2S6", "space_group": "P1", "property": "magnetic ground state among collinear orders", "method": {"name": "r²SCAN+rVV10", "program": "dft", "known_error": "On insulators without a U in our tests, it told rightly whether a magnet has a net moment or is an antiferromagnet in 124 of 135, missed measured ordered moments by 0.4 μB on average, and gave an order to 9 of 22 that really have none. Its competing phases and elements may have used any of our builds. Put on one zero, their energies agreed within 0.13 meV per atom in nine of ten, but about one magnetic run in fifty ended in another state."}, "notes": ["The moments are spins alone, and a site's is that within a sphere whose radius is about 0.4 of its atom's shortest bond.", "Without a U, the gap in r²SCAN+rVV10 of a compound with moments on an open d shell can be several times too narrow."], "caution": "Some of these results are doubtful; see the notes after them.", "structure": {"cell": {"a": 5.988, "b": 6.06, "c": 7.207, "alpha": 65.69, "beta": 65.79, "gamma": 60.43}, "sites": [["Nb", "1a", 0, 0, 0], ["P", "1a", 0.6274, 0.5848, 0.1709], ["P", "1a", 0.7315, 0.6981, 0.8272], ["S", "1a", 0.0767, 0.3885, 0.7439], ["S", "1a", 0.2592, 0.868, 0.252], ["S", "1a", 0.4226, 0.7434, 0.7506], ["S", "1a", 0.6164, 0.2216, 0.2549], ["S", "1a", 0.7933, 0.033, 0.7456], ["S", "1a", 0.9172, 0.5774, 0.2479]], "relaxed_in": "r²SCAN+rVV10", "starting_structure": "a calculated one from the Alexandria database"}, "values": {"magnetic_order": "ferromagnetic", "kind_of_order_is_decided_in_this_method": false, "net_moment_μB_per_formula_unit": 1.0, "magnetisation_T": 0.058, "site_moments_μB": {"Nb": 0.58}, "list_of_orders_from_another_structure_or_filling": [{"order": "parallel spins", "energy_meV_per_magnetic_atom": 0}, {"order": "spins opposed in none of the Nb–Nb pairs at 5.99 Å, all at 6.06 Å and none at 7.21 Å", "energy_meV_per_magnetic_atom": 0.3}, {"order": "spins opposed in none of the Nb–Nb pairs at 5.99 Å, none at 6.06 Å and all at 7.21 Å", "energy_meV_per_magnetic_atom": 1.3}, {"order": "spins opposed in all of the Nb–Nb pairs at 5.99 Å, half at 6.06 Å and none at 7.21 Å", "energy_meV_per_magnetic_atom": 2.7}]}, "ground_state": {"method": "r²SCAN+rVV10", "program": "dft", "energy_above_hull_meV_per_atom": 39}, "notes_on_the_results": {"notes": ["By their coarse meshes of k-points, the list's energies can be several meV off.", "The runs in the list of orders had another structure, spin state or filling of the orbitals than the ground state, so their energies don't measure the coupling of its spins.", "The crystal's relaxation began in space group R3 with 9 atoms in the primitive cell, and didn't keep that symmetry.", "The magnetic order is undecided, since the lowest states are too close to rank with confidence. One of them has opposed spins and no net moment, and the values are for another.", "This is the lowest state found from 17 collinear starts. The list's distances and energies, per Nb, are from rougher runs with fewer k-points, on one structure close to the final one. With the two compared states relaxed and with the full k-points, the best other state lies 0.3 meV per Nb higher. In the rougher runs, an opposed order at +1.3 meV per Nb has a gap in r²SCAN+rVV10 that is 0.10 eV wider than parallel spins'. The list leaves out further states, from +2.9 up.", "The starting structure's symmetry leaves electrons in a partly filled degenerate level, so strains that split it were tried too, and led to this state.", "Parallel spins gain 161 meV per Nb on leaving the crystal's symmetry, under which the electrons share a degenerate level's orbitals equally. That comes from filling some of those orbitals rather than others, together with the distortion, and mostly from the filling if the atoms hardly move."]}}